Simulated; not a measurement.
{"formula": "Pd3AuSb", "space_group": "C2/c", "property": "Bader charges", "method": {"name": "r²SCAN, with Bader's analysis of the density", "program": "our DFT code", "known_error": "In our tests on over 100 crystals, our DFT code's and VASP's mean charges of an element differed by 0.01 e in the median, and by about 0.3 e at most, in perchlorates, where our DFT code's match a calculation with all the electrons."}, "notes": ["Sites are numbered by element in the order of the structure's list, and are given only where an element's atoms differ by 0.05 e or more.", "A Bader charge is not an oxidation state: in a salt it's usually smaller, and in an alloy it also counts how the atoms share the space.", "Our own script averages the atoms' charges, and gives any maximum of the density on a bond between two like atoms of a non-metal or metalloid to those atoms.", "Electrons between the atoms, as in an electride, count as an atom's unless the density has a maximum there.", "The values leave out spin–orbit coupling."], "values": {"mean_charges_e": {"Pd": -0.13, "Au": -0.21, "Sb": 0.61}, "charges_of_unlike_sites_e": {"Pd1": -0.12, "Pd2": -0.11, "Pd3": -0.17}, "mean_basin_volumes_Å3": {"Pd": 16.0, "Au": 18.0, "Sb": 17.7}}, "structure": {"cell": {"a": 4.758, "b": 14.869, "c": 4.762, "beta": 96.9}, "sites": [["Pd", "4e", 0, 0.0523, 0.25], ["Pd", "4e", 0, 0.2493, 0.25], ["Pd", "4e", 0, 0.4463, 0.25], ["Au", "4e", 0, 0.8531, 0.25], ["Sb", "4e", 0, 0.6399, 0.25]], "relaxed_in": "r²SCAN", "starting_structure": "a calculated one from the Alexandria database"}, "ground_state": {"method": "r²SCAN", "program": "our DFT code", "energy_above_hull_meV_per_atom": 76, "magnetic_order": "none"}, "run_times": {"this_property": ["Our DFT code, r²SCAN single point with Bader charges (10 atoms, 525 k-points): 12 s on 16 vCPUs (AMD EPYC)."]}}